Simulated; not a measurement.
{"formula": "BaAg2ZrS4", "space_group": "I222", "property": "second-order optical susceptibility", "method": {"name": "r²SCAN perturbation theory to third order, for the electrons at low frequency with the ions held, on the structure from r²SCAN+rVV10", "program": "The DFT code, with our own scripts for the figures over directions", "known_error": "In our tests on CdTe, ZnGeP₂, GaAs and ZnO, whose gaps in r²SCAN are under 1.5 eV, the largest entries were 1.2, 1.2, 1.35 and 3.2 times those measured with infrared light (ZnO's by Zu et al., arXiv:2304.14532), and a smaller entry was far rougher."}, "notes": ["The response has local fields but no excitons, and keeps r²SCAN's own gap, which is about 1.2 eV on its k-mesh, though a mesh can miss the band edges.", "d is half of χ⁽²⁾, in Voigt's notation with x, y and z along a, b and c. Symmetry, and Kleinman's at low frequency, gives the entries that aren't listed, and all change sign in the inverted crystal.", "A powder's d is Kurtz and Perry's root mean square over orientations, which ignores phase matching. The largest d is a size, without its sign.", "The remaining notes are on the crystal's structure and ground state.", "r²SCAN+rVV10 puts Cu's and Ag's filled d levels too high, so such a compound's gap is typically 0.6 to 1.1 eV too narrow, and can close."], "structure": {"cell": {"a": 6.613, "b": 7.245, "c": 8.259}, "sites": [["Ag", "4i", 0, 0, 0.3257], ["Ba", "2b", 0.5, 0, 0], ["Zr", "2d", 0, 0.5, 0], ["S", "8k", 0.1997, 0.3009, 0.1729]], "relaxed_in": "r²SCAN+rVV10", "starting_structure": "a calculated one from the Alexandria database"}, "values": {"powder_d_pm_per_V": 19.3, "largest_d_with_pump_and_harmonic_polarised_alike_pm_per_V": 26.3, "light_polarised_for_that_d": "at θ = 55° from z and φ = 45° from x", "d_pm_per_V": {"d14": -22.8}, "refractive_indices_for_light_polarised": {"along a": 2.589, "along b": 2.562, "along c": 2.509}, "miller_ratio_pm_per_V": 0.115}, "ground_state": {"method": "r²SCAN+rVV10", "program": "dft", "energy_above_hull_meV_per_atom": 71, "magnetic_order": "none"}, "notes_on_the_results": {"notes": ["Miller's ratio is the powder's d over the cube of the mean linear susceptibility. The run bounds its own numerical error at 0.03 pm/V in an entry of d."]}, "run_times": {"this_property": ["r²SCAN DFPT Raman tensors and χ⁽²⁾ with their ground state (8 atoms, 4×4×4 k-mesh, 7×7×7 k-mesh for the density and further k-points of its own for the field's response): 2.0 min on 16 vCPUs (AMD EPYC)."]}}